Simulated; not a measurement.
{"formula": "WSe2", "space_group": "P6_3mc", "property": "piezoelectric response", "method": {"name": "r²SCAN+rVV10, from the Berry phases and stresses of strained cells, the Born charges and the vibrations at Γ, at 0 K, with the response to a field in r²SCAN", "program": "dft", "known_error": "In our tests of r²SCAN on three crystals like wurtzite, d₃₃ was 2 to 20% from the measured one, and a soft crystal's coefficients, or those whose electrons' and atoms' parts largely cancel, can be much further off."}, "notes": ["The coefficients are the independent ones of one domain, in Voigt's notation, with x along a and y in the plane of a and b. e is for a held strain, and d for a free crystal. Both change sign in the inverted crystal.", "The values leave out spin–orbit coupling.", "The remaining notes are on the crystal's structure and ground state.", "The gap in r²SCAN+rVV10 is typically 20 to 30% too narrow, by our tests."], "caution": "Some of these results are doubtful; see the notes after them.", "values": {"largest_longitudinal_e_C_per_m2": 0.04, "largest_longitudinal_d_pC_per_N": 0.9, "largest_shear_d_pC_per_N": 1.1, "size_of_hydrostatic_d_pC_per_N": 0.8, "largest_longitudinal_g_mV_m_per_N": 17.0, "largest_thickness_coupling_k2_percent": 0.1, "largest_shear_thickness_coupling_k2_percent": 0.0, "largest_clamped_film_e31f_C_per_m2": 0.01, "largest_harvesting_figure_GPa": 0.0, "e_C_per_m2": {"e15": -0.01, "e31": 0.0, "e33": -0.04}, "d_pC_per_N": {"d15": -1.1, "d31": 0.0, "d33": -0.9}, "elastic_constants_GPa": {"C11": 201, "C12": 44.0, "C13": 13.5, "C33": 40.7, "C44": 9.7}}, "structure": {"cell": {"a": 3.303, "c": 26.5}, "sites": [["W", "2b", "1/3", "2/3", 0], ["W", "2b", "1/3", "2/3", 0.2517], ["Se", "2a", 0, 0, 0.0628], ["Se", "2a", 0, 0, 0.4372], ["Se", "2b", "1/3", "2/3", 0.6889], ["Se", "2b", "1/3", "2/3", 0.8145]], "relaxed_in": "r²SCAN+rVV10", "starting_structure": "a calculated one from the Open Quantum Materials Database"}, "ground_state": {"method": "r²SCAN+rVV10", "program": "dft", "energy_above_hull_meV_per_atom": 5, "magnetic_order": "none"}, "notes_on_the_results": {"notes": ["The longitudinal e is largest in size along c, at −0.04 C/m². Of that, −0.03 comes from the electrons with the atoms held, and −0.01 from the atoms' shifts.", "A plate's most nearly longitudinal thickness vibration has a coupling k² of up to 0.1%, with the plate's normal along c. Along it, the static permittivity with the cell held is 6.1, and the stiffness against stretching is 41 GPa. A shear thickness vibration's k² is under 0.1% in any cut.", "In a film that its substrate holds in the plane, the transverse coefficient e₃₁,f, which is the charge on its faces for a stretch in the plane, is up to 0.01 C/m² in size, with the film's normal along c. The harvesting figure e₃₁,f²/ε is under 0.1 GPa.", "In size, the largest longitudinal d is 0.9 pC/N, along c. The largest voltage coefficient g of a plate with electrodes on its faces, which is d over the free crystal's permittivity, both along its normal, is 17.0 mV m/N, along c. The largest shear coefficient of any cut is 1.1 pC/N in size, with the field along any direction normal to c, and the shear in a plane that contains the field. The hydrostatic coefficient, which is the polarisation that an equal pressure on all sides gives, is 0.8 pC/N in size. For a field along the polar axis, in whichever sense gives the larger result, the least of the three principal strain coefficients is 0.0 pC/N. That is no further from zero than its error of 0.8 pC/N, so its sign isn't settled.", "No total e here reaches 0.1 C/m², and two programs' values can differ by 0.02 C/m², so e and the figures that follow from it are rough.", "The lowest vibration at Γ, at 10 cm⁻¹, is too near zero to tell whether the crystal would distort.", "The remaining notes are on the crystal's structure and ground state.", "The crystal lies 5 meV per atom above another structure of this formula, a measured one (COD 9012193) in space group P6_3/mmc."]}, "run_times": {"this_property": ["r²SCAN+rVV10 finite-difference Γ-point phonons with their ground state (12 atoms, 64 k-points): 25 s on 16 vCPUs (AMD EPYC).", "r²SCAN DFPT permittivity and Born charges with their ground state (12 atoms, 64 k-points, 242-point k-mesh for the density and further k-points of its own for the field's response): 61 s on 16 vCPUs (AMD EPYC).", "r²SCAN+rVV10 single point with Berry-phase polarisation, 3 runs (12 atoms, 200 k-points): 47 to 48 s each on 4 vCPUs (Intel Xeon), summing to 2.4 min.", "r²SCAN+rVV10 single point with Berry-phase polarisation, 2 runs (12 atoms, 200 k-points): 10 to 17 s each on 16 vCPUs (AMD EPYC).", "Together these used 40 vCPU-minutes."]}}